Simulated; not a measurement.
{"formula": "Sc4CoAs", "space_group": "Pnma", "property": "Bader charges", "method": {"name": "r²SCAN, with Bader's analysis of the density", "program": "our DFT code", "known_error": "In our tests on over 100 crystals, our DFT code's and VASP's mean charges of an element differed by 0.01 e in the median, and by about 0.3 e at most, in perchlorates, where our DFT code's match a calculation with all the electrons."}, "notes": ["Sites are numbered by element in the order of the structure's list, and are given only where an element's atoms differ by 0.05 e or more.", "A Bader charge is not an oxidation state: in a salt it's usually smaller, and in an alloy it also counts how the atoms share the space.", "Our own script averages the atoms' charges, and gives any maximum of the density on a bond between two like atoms of a non-metal or metalloid to those atoms.", "Electrons between the atoms, as in an electride, count as an atom's unless the density has a maximum there.", "The remaining notes are on the crystal's structure and ground state.", "r²SCAN puts the magnetic metals Cr, Fe and Co too low in energy beside many of their compounds, so one that has been made can seem unstable, most of all where that element is among its competing phases.", "r²SCAN can give a metal moments that are too large, or that the real one lacks, and can choose the wrong order."], "caution": "The crystal's structure or ground state is in some doubt; see the notes after the results.", "values": {"mean_charges_e": {"Sc": 1.3, "Co": -3.07, "As": -2.14}, "charges_of_unlike_sites_e": {"Sc1": 1.22, "Sc2": 1.36, "Sc3": 1.4, "Sc4": 1.23}, "mean_basin_volumes_Å3": {"Sc": 13.2, "Co": 32.0, "As": 31.8}}, "structure": {"cell": {"a": 7.184, "b": 3.822, "c": 16.97}, "sites": [["Sc", "4c", 0.012, 0.25, 0.0673], ["Sc", "4c", 0.0317, 0.25, 0.7821], ["Sc", "4c", 0.1372, 0.25, 0.5538], ["Sc", "4c", 0.1445, 0.25, 0.353], ["Co", "4c", 0.246, 0.25, 0.9419], ["As", "4c", 0.2662, 0.25, 0.1911]], "relaxed_in": "r²SCAN", "starting_structure": "a calculated one from the Alexandria database"}, "ground_state": {"method": "r²SCAN", "program": "our DFT code", "energy_above_hull_meV_per_atom": 30, "magnetic_order": "ferromagnetic", "kind_of_order_is_decided_in_this_method": false}, "notes_on_the_results": {"notes": ["The remaining notes are on the crystal's structure and ground state.", "The magnetic order is undecided, since the lowest states are too close to rank with confidence."]}, "run_times": {"this_property": ["Our DFT code, r²SCAN single point with Bader charges (24 atoms, 180 k-points, spin-polarised): 3.1 min on 16 vCPUs (Intel Xeon)."]}}